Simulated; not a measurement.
{"formula": "Sr4PdTl3", "space_group": "P4/mmm", "property": "vacancy", "of": {"defect": "Sr vacancy", "charge": 0}, "method": {"name": "r²SCAN supercell, relaxed in a fixed cell", "program": "dft", "known_error": "In 25 pure metals the vacancy's energy was 0.3 eV from the measured one on average and up to 1.1 eV off; no alloy or metallic compound was checked, and of magnetic compounds only two oxides, whose O vacancies were 0.3 and 0.9 eV too high."}, "notes": ["An element's sites are numbered in the order in which the structure lists them.", "The values leave out spin–orbit coupling."], "caution": "The crystal's structure or ground state is in some doubt; see the notes after the results.", "structure": {"cell": {"a": 3.97, "c": 16.024}, "sites": [["Sr", "2g", 0, 0, 0.1108], ["Sr", "2g", 0, 0, 0.3703], ["Pd", "1c", 0.5, 0.5, 0], ["Tl", "1d", 0.5, 0.5, 0.5], ["Tl", "2h", 0.5, 0.5, 0.239]], "relaxed_in": "r²SCAN", "starting_structure": "a calculated one from the Alexandria database"}, "values": {"formation_energy_with_its_atom_put_in_its_element_eV": null, "element_as": null, "change_of_net_moment_muB": null}, "ground_state": {"method": "r²SCAN", "program": "dft", "energy_above_hull_meV_per_atom": 38, "magnetic_order": "antiferromagnetic"}, "notes_on_the_results": {"notes": ["Its energy isn't settled. Of the 49 atoms over 5.3 Å away, it moves 2 by more than the 0.5 Å that is allowed. The largest such move is Tl's 0.51 Å, so the supercell may be too small for it, or the crystal unstable. In a supercell of 64 atoms that repeats every 11.2 Å, the calculation gave 1.70 eV for the vacancy on Sr1, against fcc Sr (space group Fm-3m, ferromagnetic in r²SCAN, unlike the real metal; the moments lower that metal by about 8 meV per Sr atom). A lone vacancy's energy in this crystal may be very different, so nothing here counts as a value. A learned potential (PET-OMat) gave DFT its first guess.", "The remaining notes are on the crystal's structure and ground state.", "Only some starts reach its moments, and DFT often gives such a metal moments that the real one lacks, so this one's may not be real."]}, "run_times": {"this_property": ["The learned potential PET-OMat, relaxations of a supercell with a vacancy (63 atoms, 2 defect positions): 70 s on 16 vCPUs (AMD EPYC).", "r²SCAN relaxation in a fixed cell, 6 runs (12 k-points, spin-polarised): from 2.6 min (63 atoms, 4 steps) to 12 min (64 atoms, 6 steps) on 16 vCPUs, summing to 44 min.", "r²SCAN single point, 4 runs (spin-polarised): from 2.0 min (63 atoms, 12 k-points) to 14 min (63 atoms, 75 k-points) on 16 vCPUs, summing to 21 min.", "r²SCAN single point (16 atoms, 48 k-points, spin-polarised): 2.9 min on 4 vCPUs (Intel Xeon).", "Together these used 18 vCPU-hours.", "Its runs, timed or not, include those on the perfect crystal, but not any shared ones behind its element's energy."]}}